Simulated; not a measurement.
{"step": "cyclo[C(CHCH)CH(O)CHCHCHCH]* → cyclo[C(CHC)CH(O)CHCHCHCH]* + H*", "face": "Ru(10-11)", "about": "Part of a network of reactions for the thermal atomic layer deposition of Ru on itself. The slab was cut from the crystal at rev-vdW-DF2's lattice (a = 2.711, c = 4.276 Å), and is 6.5 Å thick, with its lowest 50% of atoms held. In rev-vdW-DF2 its surface energy is 10% above that of the lowest face that was tried, (0001). In rev-vdW-DF2's tests of this slab with Cl, CO and an adatom, a finer k-mesh than the energies' moved an energy of adsorption by up to 0.02 eV (1.0%), a wider cell (where the site was the same) by 0.008 eV (0.4%), and more held layers by 0.09 eV (4.8%), where the percentages are of those energies' mean size.", "method": "Plane-wave PAW DFT in our DFT code. rev-vdW-DF2 made the structures and vibrations, from starts that learned potentials proposed, and r²SCAN+rVV10, optB88-vdW and RPBE are single points on those structures. optB88-vdW is close kin to rev-vdW-DF2, so their agreement shows little, and RPBE has no dispersion, so it binds large fragments too weakly. A star marks what is adsorbed. Each fragment is alone in its cell on a clean face, where a film that grows is crowded and rough. Energies are electronic, with no zero-point energy unless they say so. The slab is Ru56, with its lowest 28 atoms held, in a cell of 0.93 nm² by 22.5 Å, with a dipole correction. Its k-mesh is 2×2 shifted for structures and 3×3 for energies, which are extrapolated from a Gaussian smearing of 0.2 eV. Each energy had a search for lower electronic states. rev-vdW-DF2's also tested for a magnet, and the other methods have spin only where it found one. Wavenumbers are with the slab held still, so by the reduced mass the stretch of a bond to one of its atoms is too low, by up to about half where that atom is much the lighter. Reactants and products are each at their lowest found, and apart, from runs that aren't among those timed here. Atoms count as bonded within 1.22 times the sum of their covalent radii plus 0.1 Å, and hollows of different stacking aren't told apart.", "search": "The learned potential PET-MAD began 18 scans and 40 guesses with the bonds half made, and refined the lowest, which it also tried at 24 other places. Another learned potential climbed from 32 copies of the lowest tops. DFT tried 3 of the lowest paths, and a lower one may exist. Moves between sites and conformers are taken to be faster than the step. One calculator jumped between all these structures, which is the likely cause of any warning on its trajectory's energy.", "known_errors": ["Against 15 barriers of small molecules on Ru, Rh, Ir and NiAl, derived from measurements (three are those of functionals that match molecular beams, one of them RPBE), the mean absolute error was 0.41 eV (46% of the mean size) in rev-vdW-DF2, 0.50 (55%) in r²SCAN+rVV10, 0.35 (39%) in optB88-vdW and 0.16 (18%) in RPBE. On average rev-vdW-DF2 put the 7 from the gas 0.56 eV (77%) too low, the 5 splittings on the surface 0.29 eV (31%) too low and the 3 recombinations 0.28 eV (22%) too high. In rev-vdW-DF2, 29 differences between them of over 0.2 eV (0.87 on average) were 58% off, and 86% had the right sign. So rev-vdW-DF2 missed our pass mark (0.2 eV and 25%, with differences under 50% off and 85% right in sign). RPBE met it. Trends between faces are barely tested. No measured case had a halogen, a precursor or a large ligand, or was on Mo or a silicide.", "A random 162 steps were searched again on PET-MAD alone, about three times as hard and from another seed. In rev-vdW-DF2 its top was over 0.1 eV lower (about 14% of a typical barrier) in 24, and that much higher in 11. Only 10 of the lower ones were converged saddles that lead to the products, and those were at most 0.5 eV lower.", "As a test of the program alone, VASP made r²SCAN+rVV10 single points on the same structures for 1099 steps of smaller fragments without spin. Its barriers differed from our DFT code's by a mean 0.004 eV (0.6% of their mean size), and by at most 0.03."], "outcome": "The top is a saddle that was converged on DFT's forces, with a negative curvature along its mode. DFT relaxations from its two sides gave the structures before and after it. Those could stop at 0.05 eV/Å, so either may be a shelf and no true minimum.", "top_above_the_reactants_eV": {"rev-vdW-DF2": 0.45, "r²SCAN+rVV10": 0.45, "optB88-vdW": 0.49, "RPBE": 0.45, "range": "0.04 eV, 9% of their mean size (0.04 eV without RPBE)"}, "reaction_energy_eV": {"rev-vdW-DF2": -0.42, "r²SCAN+rVV10": -0.5, "optB88-vdW": -0.35, "RPBE": -0.42, "range": "0.15 eV, 36% of their mean size (0.15 eV without RPBE)", "signs": "agree"}, "rates": {"about": "By transition-state theory, at kT/h over the highest in free energy of the top and the two sides, with no tunnelling, diffusion or count of equivalent paths. Where two fragments meet, a constant is per site, and is to be multiplied by both coverages. The adsorbate's atoms vibrate harmonically on a rigid slab, with imaginary modes and those under 50 cm⁻¹ raised to that, which understates the entropy of what is loosely bound.", "°C": [200, 300, 400], "forward": {"rev-vdW-DF2_zero_point_change_to_the_top_eV": -0.11, "rev-vdW-DF2_prefactor_over_the_top_at_300_°C_per_s": "1.5e+13", "log10_rate_constant_per_s": {"rev-vdW-DF2": [9.5, 10.2, 10.7], "r²SCAN+rVV10": [9.5, 10.2, 10.7], "optB88-vdW": [9.0, 9.8, 10.4], "RPBE": [9.5, 10.2, 10.7], "range": [0.5, 0.4, 0.3], "range_without_RPBE": [0.5, 0.4, 0.3]}}, "backward": {"rev-vdW-DF2_zero_point_change_to_the_top_eV": -0.03, "rev-vdW-DF2_prefactor_over_the_top_at_300_°C_per_s": "1.3e+13", "log10_rate_constant_per_s": {"rev-vdW-DF2": [4.1, 5.7, 6.9], "r²SCAN+rVV10": [3.3, 5.0, 6.3], "optB88-vdW": [4.4, 6.0, 7.1], "RPBE": [4.0, 5.7, 6.8], "range": [1.1, 1.0, 0.8], "range_without_RPBE": [1.1, 1.0, 0.8]}}}, "in_rev-vdW-DF2": {"apart": {"cyclo[C(CHCH)CH(O)CHCHCHCH]*": "C to 2 Ru (×2); C to 1 Ru (×5); O to 2 Ru", "cyclo[C(CHC)CH(O)CHCHCHCH]*": "C to 4 Ru; C to 1 Ru (×5); C to 2 Ru; O to 2 Ru", "H*": "H to 3 Ru"}, "along_the_path": {"before": {"eV_against_the_top_on_the_structures_mesh": -0.43, "parting_C1–H2_Å": 1.11, "bonded": "C to 2 Ru (×2); C to 1 Ru (×5); O to 2 Ru"}, "top": {"eV_against_the_top_on_the_structures_mesh": 0.0, "parting_C1–H2_Å": 1.51, "bonded": "C to 4 Ru; H to 1 Ru; C to 1 Ru (×6); O to 2 Ru"}, "after": {"eV_against_the_top_on_the_structures_mesh": -0.72, "parting_C1–H2_Å": 3.37, "bonded": "C to 4 Ru; H to 2 Ru; C to 1 Ru (×6); O to 2 Ru"}}, "at_the_top": {"bonds_to_the_slab_Å": {"C1–Ru(s)": [1.98, 2.03, 2.51, 2.54], "H2–Ru(s)": [1.71], "C3–Ru(s)": [2.33], "C5–Ru(s)": [2.13], "C6–Ru(s)": [2.31], "C8–Ru(s)": [2.19], "C10–Ru(s)": [2.49], "C12–Ru(s)": [2.15], "O16–Ru(s)": [2.1, 2.12]}, "own_bonds_Å": {"C1–C3": 1.42, "C3–C5": 1.46, "C5–C6": 1.47, "C6–C8": 1.42, "C8–C10": 1.44, "C10–C12": 1.45, "C5–C14": 1.53, "C12–C14": 1.52, "C14–O16": 1.45}, "bader_charge_e": -1.38, "bader_charges_e": {"C1": -0.4, "C3": -0.11, "C5": -0.1, "C6": -0.12, "C8": -0.1, "C10": -0.14, "C12": -0.13, "C14": 0.49, "O16": -0.95}, "work_function_eV": {"clean": 5.2, "with_it": 4.2}, "d_band_centre_of_the_bonded_atoms_when_clean_eV": -1.38, "largest_move_of_a_slab_atom_Å": 0.14, "wavenumbers_cm-1": "783i 82 152 198 251 309 323 344 355 401 409 431 476 480 512 529 555 609 634 718 748 776 778 832 838 898 916 947 984 1064 1094 1136 1190 1211 1235 1239 1287 1336 1342 1382 1416 1721 2817 2871 2953 3001 3016 3091", "structure_Å": "C1 0.00 0.00 1.11; H2 -0.77 -1.14 1.75; C3 1.19 0.33 1.80; H4 1.80 -0.45 2.28; C5 1.65 1.71 1.86; C6 3.10 1.90 2.11; H7 3.66 1.03 2.49; C8 3.66 3.19 2.23; H9 4.65 3.34 2.67; C10 2.82 4.33 1.97; H11 3.22 5.33 2.22; C12 1.38 4.19 1.89; H13 0.81 5.06 2.22; C14 0.73 2.87 2.25; H15 0.53 2.81 3.35; O16 -0.58 2.82 1.64; Ru(s) 1.61 1.37 -0.24; Ru(s) 1.65 -1.35 -0.28; Ru(s) -1.05 1.43 0.11; Ru(s) -1.00 -1.35 0.08; Ru(s) 3.91 2.70 0.10; Ru(s) 3.85 5.48 0.02; Ru(s) 1.59 4.15 -0.25; Ru(s) -1.06 4.14 0.08"}}, "run_times": ["a search for a fragment's poses with the learned potential PET-MAD (72 atoms): 736 s on 16 vCPUs (Intel Xeon).", "a search for a step's saddles with the learned potential PET-MAD (72 atoms): 430 s on 16 vCPUs (AMD EPYC).", "rev-vdW-DF2 search for a saddle and its ends in our DFT code, with the learned potential PET-MAD choosing the steps (72 atoms): 728 s on 16 vCPUs (AMD EPYC).", "rev-vdW-DF2 relaxation of a slab in our DFT code (56 atoms): 27 s on 16 vCPUs (AMD EPYC).", "rev-vdW-DF2 single point on a slab in our DFT code, with a search for lower electronic states, 3 runs (56 to 72 atoms): 19 to 567 s each on 16 vCPUs (AMD EPYC, Intel Xeon).", "r²SCAN+rVV10 single point on a slab in our DFT code, with a search for lower electronic states, 2 runs (56 to 72 atoms): 134 to 176 s each on 16 vCPUs (AMD EPYC, Intel Xeon).", "optB88-vdW single point on a slab in our DFT code, with a search for lower electronic states, 2 runs (56 to 72 atoms): 45 to 47 s each on 16 vCPUs (AMD EPYC).", "RPBE single point on a slab in our DFT code, with a search for lower electronic states, 2 runs (56 to 72 atoms): 26 to 65 s each on 16 vCPUs (AMD EPYC, Intel Xeon).", "searches for saddles and their ends with a learned potential, and not DFT (72 atoms): 17 s on one shared H100.", "rev-vdW-DF2 force constants of an adsorbate by finite differences in our DFT code, 3 runs (72 atoms): 305 to 841 s each on 16 vCPUs (AMD EPYC, Intel Xeon)."]}